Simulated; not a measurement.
{"formula": "KLiCrCl6", "space_group": "C2", "property": "relaxed structure and formation energy", "method": {"name": "r²SCAN+U+rVV10 (U = 1 eV on Cr)", "program": "dft", "known_error": "On oxides and halides with a U in our tests, it missed measured formation enthalpies by 0.03 eV per atom and volumes by 2% on average. Its competing phases and elements may have used any of our builds. Put on one zero, their energies agreed within 0.13 meV per atom in nine of ten, but about one magnetic run in fifty ended in another state."}, "notes": ["A learned potential took the relaxation's first steps, and DFT finished it. No distortion of lower symmetry was looked for, except any that an order of spins or orbitals brings, so the crystal may be unstable against one.", "The hull is built from a list of measured and predicted phases of these elements, in the same method. Most of those were relaxed by a learned potential and then loosely by DFT, which in a few left the potential's cell as it was.", "The energies of the metals with a U, and of O₂, F₂ and Cl₂, each have a shift that is fitted to measured formation enthalpies.", "A label such as Cl1 counts that element's sites, in the structure's order.", "The formation energy is relative to bcc K, bcc Li, Cr's fitted energy and Cl₂'s fitted energy.", "Our list of phases has no other structure of this formula, so none was compared.", "In our tests on five chlorides and bromides, the gap in r²SCAN with a U was up to 1.5 eV too narrow.", "r²SCAN+U+rVV10 can choose the wrong magnetic order, or give one to a crystal that really has none.", "With a U, an order of the d orbitals can distort a crystal far more than it really does."], "caution": "Some of these results are doubtful; see the notes after them.", "structure": {"cell": {"a": 6.303, "b": 10.709, "c": 6.766, "beta": 90.03}, "sites": [["K", "2a", 0, 0, 0], ["Li", "2b", 0, 0.6705, 0.5], ["Cr", "2b", 0, 0.335, 0.5], ["Cl", "4c", 0.1373, 0.4897, 0.6954], ["Cl", "4c", 0.1715, 0.1873, 0.6978], ["Cl", "4c", 0.21, 0.8186, 0.7034]], "relaxed_in": "r²SCAN+U+rVV10 (U = 1 eV on Cr)", "before_relaxation": {"source": "a calculated one from the Alexandria database", "space_group": "P312", "cell": {"a": 6.403, "c": 6.91}, "sites": [["K", "1a", 0, 0, 0], ["Li", "1d", "1/3", "2/3", 0.5], ["Cr", "1f", "2/3", "1/3", 0.5], ["Cl", "6l", 0.3849, 0.0282, 0.6937]]}}, "values": {"formation_energy_eV_per_atom": -1.502, "energy_above_hull_meV_per_atom": 116, "band_gap_eV": 0.15, "gap_is_direct": false, "least_direct_gap_eV": 0.22, "density_g_per_cm3": 2.26, "volume_Å3_per_atom": 25.37, "magnetic_order": "ferromagnetic", "kind_of_order_is_decided_in_this_method": false, "net_moment_μB_per_formula_unit": 2.0, "dimensions_of_bonding": 3, "is_polar": true, "nearest_neighbours_Å": {"Cr–Cl": 2.29, "Li–Cl": 2.47, "K–Cl": 3.06}, "neighbours": {"K": "6 Cl (2 at 3.06, 2 at 3.08 and 2 at 3.09 Å) [KCl₆ octahedron, angles 80 to 102°]", "Li": "6 Cl (2 at 2.47, 2 at 2.48 and 2 at 2.50 Å) [LiCl₆ octahedron, angles 78 to 101°]", "Cr": "6 Cl (2 at 2.29, 2 at 2.30 and 2 at 2.34 Å) [CrCl₆ octahedron, angles 86 to 96°]", "Cl1": "1 Cr at 2.29 Å, 1 Li at 2.50 Å and 1 K at 3.08 Å", "Cl2": "1 Cr at 2.34 Å, 1 Li at 2.47 Å and 1 K at 3.06 Å", "Cl3": "1 Cr at 2.30 Å, 1 Li at 2.48 Å and 1 K at 3.09 Å"}, "shortest_distances_of_other_pairs_Å": {"Li–Cr": 3.59}, "lowest_mixture_of_other_formulas": [{"formula": "Li5CrCl8", "space_group": "Cmmm", "share_of_atoms": 0.311, "formation_energy_eV_per_atom": -1.888, "structure_is_from": "the Materials Project"}, {"formula": "K3Cr2Cl9", "space_group": "P6_3/mmc", "share_of_atoms": 0.259, "formation_energy_eV_per_atom": -1.809, "structure_is_by_analogy": true}, {"formula": "KCl3", "space_group": "Pnma", "share_of_atoms": 0.222, "formation_energy_eV_per_atom": -1.197, "structure_is_from": "our own calculations"}, {"formula": "CrCl3", "space_group": "R-3", "share_of_atoms": 0.207, "formation_energy_eV_per_atom": -1.428, "structure_is_from": "the Materials Project"}], "energy_above_that_mixture_meV_per_atom": 116}, "notes_on_the_results": {"notes": ["The crystal's relaxation began in space group P312 with 9 atoms in the primitive cell, and didn't keep that symmetry.", "Through its 6 Cl, Li shares edges with 3 Cr. Through its 6 Cl, Cr shares edges with 3 Li. That count leaves out K.", "The magnetic order is undecided, since the lowest states are too close to rank with confidence.", "Occupations of the d shells' natural orbitals, out of 1 for each spin, with U = 1 eV on Cr: Cr, majority 0.98, 0.97, 0.57, 0.47, 0.45 and minority 0.33, 0.32, 0.13, 0.11 × 2.", "The electrons with a U may settle in several states, and this is the lowest that a search found in this cell. The orbitals with a U have less symmetry than the starting structure, and the atoms were free to follow.", "The band gap is indirect, from Γ to the zone-boundary point k = (0.5, 0.5, −0.5). Both edges of the gap belong to the majority spin. The least direct gap within one spin lies at a point near k = (0.17, 0, 0.21). Here k is in the reciprocal axes of the conventional cell."]}, "run_times": {"relaxation_and_ground_state": ["The learned potential PET-OMat, first guess at the structure, which DFT may not use (9 atoms): 11 s on 4 vCPUs (AMD EPYC).", "r²SCAN+U+rVV10 single point (9 atoms, 4×4×4 k-mesh, spin-polarised): 59 s on 4 vCPUs (Intel Xeon).", "r²SCAN+U+rVV10 search for the lowest filling of the orbitals, 3 runs (9 atoms, 12 k-points, spin-polarised, light settings): 24 s to 2.7 min each on 4 vCPUs (Intel Xeon), summing to 4.7 min.", "r²SCAN+U+rVV10 single point, 17 runs (9 atoms): from 6 s (3×3×3 k-mesh, spin-polarised, light settings) to 59 s (4×4×4 k-mesh, spin-polarised) on 4 vCPUs, summing to 8.4 min.", "r²SCAN+U+rVV10 single point, 11 runs (spin-polarised): from 9 s (9 atoms, 96 k-points, light settings) to 53 s (36 atoms, 24 k-points, light settings) on 16 vCPUs (Intel Xeon), summing to 4.0 min.", "r²SCAN+U+rVV10 relaxation, 6 runs (spin-polarised): from 12 s (9 atoms, 81 k-points, 6 steps) to 44 s (9 atoms, 90 k-points, 11 steps) on 16 vCPUs, summing to 2.8 min.", "r²SCAN+U+rVV10 single point with band energies, 2 runs (9 atoms, 192 k-points, spin-polarised): 22 s (bands at 22 k-points) and 33 s (bands at 146 k-points) on 16 vCPUs (Intel Xeon).", "Together these used 3.0 vCPU-hours."]}}